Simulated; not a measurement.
{"formula": "BiP3O9", "space_group": "C222_1", "property": "refractive index and optical absorption", "method": {"name": "r²SCAN by independent particles, moved to HSE06's gap, without excitons, local fields, phonons or spin–orbit coupling", "program": "dft", "known_error": "In our tests on 54 crystals with direct gaps over 1.2 eV, it missed the refractive index measured below the gap by 3% on average, while Abbe numbers were about a quarter too high, and absorption near the edge was often only half the measured."}, "notes": ["If p, d or f levels of Bi form a band edge, spin–orbit coupling mixes them, which can brighten a weak or forbidden transition, though not one that parity forbids.", "The onsets share the error of HSE06's gap. In our tests on 56 compounds of Tl, Pb or Bi, HSE06 without spin–orbit coupling missed the measured gap by 0.5 eV on average, and was usually too wide.", "Coordinates of k are in the reciprocal axes of the conventional cell.", "The remaining notes are on the crystal's structure and ground state.", "With spin–orbit coupling a gap in r²SCAN is usually too narrow, so it needn't be nearer the real one than the gap without."], "caution": "Some of these results are doubtful; see the notes after them.", "structure": {"cell": {"a": 8.614, "b": 11.151, "c": 7.241}, "sites": [["Bi", "4a", 0.1401, 0, 0], ["P", "4a", 0.7451, 0, 0], ["P", "8c", 0.0101, 0.3246, 0.4542], ["O", "4b", 0, 0.378, 0.25], ["O", "8c", 0.0181, 0.1942, 0.041], ["O", "8c", 0.1336, 0.3914, 0.9511], ["O", "8c", 0.1562, 0.3713, 0.5387], ["O", "8c", 0.1616, 0.0238, 0.6711]], "relaxed_in": "r²SCAN", "starting_structure": "a calculated one from the Alexandria database"}, "values": {"refractive_index_at_long_wavelengths": 1.71, "electronic_permittivity": 2.93, "refractive_index_at_589_nm": 1.73, "refractive_index_at_589_nm_by_polarisation": {"along a": 1.74, "along b": 1.73, "along c": 1.72}, "birefringence_at_long_wavelengths": 0.012, "birefringence_at_589_nm": 0.012, "abbe_number": 51, "onset_of_direct_absorption_at_1_per_μm_eV": 6.52, "onset_above_band_gap_eV": 0.07, "onset_of_direct_absorption_at_10_per_μm_eV": 6.58, "direct_absorption_at_589_nm_per_μm": 0, "efficiency_of_an_ideal_solar_cell_0.5_μm_thick_by_direct_absorption_percent": 0.0}, "ground_state": {"method": "r²SCAN", "program": "dft", "energy_above_hull_meV_per_atom": 6, "magnetic_order": "none"}, "notes_on_the_results": {"notes": ["Every transition is moved up by 1.00 eV, which makes the least direct gap 6.52 eV, as in HSE06. The band gap in HSE06 is 6.46 eV, and without phonons nothing is absorbed between the two.", "The transition across r²SCAN's least direct gap, at a point near k = (0, 0, 0.41), is weak: its Kane energy 2|p|²/m is 0.18 eV, as a mean over polarisations (0.24 along a, 0.06 along b and 0.23 along c). That is summed over the 2 transitions within about 0.03 eV of the lowest. The first transition at that point whose mean Kane energy is 1 eV or more lies 0.41 eV higher. But absorption is strong just above that gap, so the transition across the least direct gap doesn't describe the edge.", "Up to 14 eV, the mean ε₂, smoothed by 0.1 eV, has peaks of 3.1 at 7.3 eV, 2.6 at 9.0 eV and 3.1 at 11.3 eV.", "Spin–orbit coupling, which is left out, narrows the least direct gap by 1.20 eV, and may move the onsets by as much.", "The remaining notes are on the crystal's structure and ground state.", "The crystal lies 6 meV per atom above another structure of this formula, a measured one (COD 2106720) in space group P2_1/c.", "Without spin–orbit coupling, a wide gap in r²SCAN of an oxide of Bi is typically within about 10% of the measured edge of absorption."]}, "run_times": {"this_property": ["HSE06 single point with band energies (26 atoms, 3×3×3 k-mesh, bands at 10 k-points): 41 s on 16 vCPUs (Intel Xeon).", "r²SCAN single point with independent-particle optics (26 atoms, 48 k-points, 165 bands, k·p interpolation between the k-points): 95 s on 4 vCPUs (AMD EPYC).", "r²SCAN single point with independent-particle optics (26 atoms, 48 k-points, 1 k-point for the optics, 53 empty bands): 40 s on 4 vCPUs (AMD EPYC).", "Together these used 20 vCPU-minutes."]}}